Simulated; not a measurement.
{"formula": "AgSO4·H2O", "space_group": "P-1", "property": "phonon spectrum", "method": {"name": "harmonic phonons by finite displacements in r²SCAN+rVV10", "program": "The DFT code for the forces and phonopy 4.13 for the interpolation, with our own scripts for the force constants and sums", "known_error": "In our tests of r²SCAN on magnetic insulators, mostly with a U, the highest optical frequency at Γ, without any longitudinal shift, was typically 1% from the measured one and at worst 35% (17 crystals), and the entropy, which lacks the spins' part, up to 22% too low (4)."}, "notes": ["The force constants are from frozen waves at 8 distinct wavevectors, on a superlattice that is at least 10 Å across.", "The LO–TO splitting is from Born charges and ε∞ found by perturbation theory with PBEsol+U, on the crystal as relaxed in PBEsol+U, with a U of 5 eV on Ag, so the longitudinal modes and the highest frequency are less sure than the rest.", "The optical frequencies at Γ are without the shift of the longitudinal modes.", "The sums over the modes are given whether or not the crystal survives to each temperature, and leave out anharmonicity, thermal expansion and the spins' part.", "An instability between the calculated wavevectors could be missed, as could a weak one to a uniform strain.", "The Debye temperature is that of a Debye spectrum with the same mean frequency, and can lie far from the usual one, which rests on the sound waves.", "Wavevectors q are in the reciprocal axes of the conventional cell.", "The remaining notes are on the crystal's structure and ground state.", "Without a U, the gap in r²SCAN+rVV10 of a compound with moments on an open d shell can be several times too narrow.", "r²SCAN+rVV10 can choose the wrong magnetic order, or give one to a crystal that really has none."], "caution": "Some of these results are doubtful; see the notes after them.", "values": {"has_imaginary_modes": false, "highest_frequency_cm-1": 3392, "optical_frequencies_at_gamma_cm-1": [78, 84, 85, 94, 108, 111, 121, 136, 141, 142, 188, 206, 236, 237, 246, 269, 270, 280, 312, 356, 396, 398, 416, 489, 508, 531, 532, 577, 579, 595, 597, 621, 631, 862, 868, 890, 906, 961, 968, 1004, 1007, 1026, 1062, 1144, 1160, 1637, 1642, 3283, 3291, 3347, 3351], "highest_longitudinal_frequency_at_gamma_cm-1": 3392, "frequencies_at_zone_boundary_cm-1": {"q = (0, 0, 1/2)": [37, 47, 50, 56, 73, 79, 102, 103, 119, 121, 132, 143, 156, 181, 192, 217, 254, 261, 276, 281, 286, 295, 356, 396, 401, 413, 498, 505, 527, 537, 577, 581, 596, 599, 626, 627, 868, 871, 886, 911, 962, 968, 1003, 1011, 1062, 1072, 1152, 1163, 1634, 1645, 3289, 3294, 3347, 3351], "q = (0, 1/2, 0)": [42, 53, 55, 80, 91, 96, 100, 104, 130, 136, 137, 149, 153, 205, 208, 229, 241, 243, 259, 263, 282, 313, 355, 400, 402, 412, 492, 508, 532, 532, 574, 584, 590, 603, 627, 634, 862, 866, 890, 909, 960, 968, 1004, 1006, 1041, 1060, 1162, 1198, 1636, 1654, 3284, 3319, 3348, 3367], "q = (0, 1/2, 1/2)": [46, 56, 67, 79, 81, 92, 99, 127, 129, 131, 137, 142, 156, 202, 222, 224, 226, 253, 258, 262, 291, 298, 355, 394, 406, 416, 499, 504, 527, 534, 578, 578, 591, 600, 627, 634, 864, 869, 899, 905, 962, 966, 1006, 1007, 1048, 1062, 1168, 1181, 1644, 1645, 3297, 3300, 3351, 3352], "q = (1/2, 0, 0)": [53, 66, 75, 86, 89, 96, 99, 118, 123, 123, 128, 143, 175, 176, 213, 234, 240, 254, 258, 268, 279, 306, 341, 396, 402, 412, 504, 509, 535, 543, 573, 582, 591, 599, 630, 633, 859, 872, 888, 916, 966, 966, 1017, 1019, 1050, 1094, 1148, 1149, 1640, 1645, 3282, 3291, 3354, 3369], "q = (1/2, 1/2, 1/2)": [57, 75, 82, 85, 93, 94, 108, 112, 124, 124, 136, 153, 158, 204, 206, 220, 235, 247, 250, 279, 280, 319, 353, 394, 398, 416, 503, 517, 536, 547, 574, 581, 591, 595, 624, 639, 853, 873, 883, 915, 962, 966, 1006, 1036, 1053, 1079, 1154, 1164, 1643, 1643, 3282, 3300, 3350, 3358], "q = (1/2, 0, 1/2)": [57, 68, 73, 90, 93, 99, 100, 104, 119, 121, 135, 158, 172, 194, 194, 218, 246, 247, 261, 272, 274, 314, 341, 399, 399, 412, 498, 515, 537, 541, 571, 586, 594, 596, 628, 635, 856, 869, 893, 911, 964, 969, 1018, 1026, 1042, 1095, 1150, 1152, 1635, 1649, 3284, 3291, 3353, 3368], "q = (1/2, 1/2, 0)": [66, 68, 77, 82, 84, 99, 115, 119, 119, 124, 142, 146, 168, 176, 202, 227, 243, 250, 262, 273, 290, 303, 352, 395, 400, 413, 509, 510, 538, 547, 573, 581, 589, 598, 631, 636, 854, 873, 893, 907, 961, 967, 1014, 1029, 1047, 1079, 1154, 1166, 1639, 1647, 3287, 3296, 3351, 3357]}, "dispersion_cm-1": {"(ζ, 0, 0)": {"ζ = 0": [0, 0, 0, 78, 84, 85, 94, 110, 111, 121, 137, 141, 142, 188, 215, 236, 237, 246, 269, 280, 292, 314, 356, 396, 398, 416, 489, 508, 531, 532, 577, 579, 595, 600, 621, 642, 867, 868, 891, 906, 961, 972, 1004, 1017, 1062, 1085, 1145, 1160, 1639, 1642, 3284, 3291, 3351, 3380], "ζ = 1/4*": [29, 36, 69, 75, 78, 93, 95, 110, 123, 126, 129, 140, 162, 193, 198, 232, 244, 257, 267, 273, 279, 310, 348, 396, 404, 411, 497, 509, 531, 538, 574, 579, 595, 599, 625, 638, 862, 871, 888, 912, 963, 969, 1010, 1019, 1054, 1091, 1145, 1156, 1639, 1644, 3283, 3291, 3351, 3374], "ζ = 1/2": [53, 66, 75, 86, 89, 96, 99, 118, 123, 123, 128, 143, 175, 176, 213, 234, 240, 254, 258, 268, 279, 306, 341, 396, 402, 412, 504, 509, 535, 543, 573, 582, 591, 599, 630, 633, 859, 872, 888, 916, 966, 966, 1017, 1019, 1050, 1094, 1148, 1149, 1640, 1645, 3282, 3291, 3354, 3369]}, "(0, ζ, 0)": {"ζ = 0": [0, 0, 0, 78, 84, 85, 94, 111, 111, 132, 137, 142, 142, 188, 206, 236, 240, 246, 269, 272, 295, 314, 356, 396, 398, 417, 489, 509, 531, 537, 578, 579, 595, 599, 621, 635, 863, 868, 901, 906, 961, 968, 1004, 1008, 1028, 1062, 1160, 1183, 1642, 1648, 3291, 3320, 3351, 3379], "ζ = 1/4*": [25, 44, 57, 70, 77, 94, 102, 106, 126, 133, 135, 140, 147, 196, 210, 222, 248, 253, 260, 273, 280, 314, 356, 395, 405, 413, 490, 510, 530, 535, 576, 582, 592, 601, 624, 635, 862, 868, 894, 908, 960, 968, 1003, 1008, 1034, 1063, 1160, 1191, 1639, 1651, 3288, 3320, 3349, 3373], "ζ = 1/2": [42, 53, 55, 80, 91, 96, 100, 104, 130, 136, 137, 149, 153, 205, 208, 229, 241, 243, 259, 263, 282, 313, 355, 400, 402, 412, 492, 508, 532, 532, 574, 584, 590, 603, 627, 634, 862, 866, 890, 909, 960, 968, 1004, 1006, 1041, 1060, 1162, 1198, 1636, 1654, 3284, 3319, 3348, 3367]}, "(0, 0, ζ)": {"ζ = 0": [0, 0, 0, 78, 85, 85, 94, 108, 111, 121, 138, 142, 145, 188, 207, 236, 238, 246, 269, 271, 289, 314, 356, 396, 399, 416, 489, 512, 531, 533, 578, 579, 595, 598, 621, 632, 868, 869, 890, 906, 961, 968, 1004, 1011, 1062, 1074, 1152, 1160, 1638, 1642, 3291, 3294, 3348, 3351], "ζ = 1/4*": [19, 27, 42, 64, 76, 93, 97, 105, 114, 123, 135, 143, 149, 185, 199, 222, 247, 260, 268, 273, 288, 310, 356, 396, 400, 415, 492, 510, 528, 536, 577, 580, 595, 599, 622, 631, 868, 870, 888, 908, 962, 968, 1003, 1011, 1062, 1073, 1152, 1161, 1636, 1644, 3290, 3294, 3347, 3351], "ζ = 1/2": [37, 47, 50, 56, 73, 79, 102, 103, 119, 121, 132, 143, 156, 181, 192, 217, 254, 261, 276, 281, 286, 295, 356, 396, 401, 413, 498, 505, 527, 537, 577, 581, 596, 599, 626, 627, 868, 871, 886, 911, 962, 968, 1003, 1011, 1062, 1072, 1152, 1163, 1634, 1645, 3289, 3294, 3347, 3351]}}, "density_of_states": {"bin_width_cm-1": 200, "percent_of_modes": [26, 19, 17, 5, 11, 11, 0, 0, 4, 0, 0, 0, 0, 0, 0, 0, 7]}, "mean_frequency_cm-1": 728, "mean_frequency_by_element_cm-1": {"Ag": 133, "H": 1677, "S": 649, "O": 484}, "debye_temperature_of_the_mean_frequency_K": 1398, "widest_gap_cm-1": 1627, "branch_groups": [{"branches": 22, "range_cm-1": [0, 319], "kinetic_energy_percent": {"O": 63, "Ag": 26}}, {"branches": 1, "range_cm-1": [341, 357], "kinetic_energy_percent": {"O": 91}}, {"branches": 3, "range_cm-1": [392, 417], "kinetic_energy_percent": {"O": 90}}, {"branches": 2, "range_cm-1": [489, 517], "kinetic_energy_percent": {"O": 82, "H": 11}}, {"branches": 2, "range_cm-1": [526, 547], "kinetic_energy_percent": {"H": 79, "O": 18}}, {"branches": 4, "range_cm-1": [571, 605], "kinetic_energy_percent": {"O": 75, "S": 21}}, {"branches": 2, "range_cm-1": [619, 651], "kinetic_energy_percent": {"O": 76, "S": 21}}, {"branches": 2, "range_cm-1": [853, 874], "kinetic_energy_percent": {"H": 92}}, {"branches": 2, "range_cm-1": [883, 916], "kinetic_energy_percent": {"H": 90}}, {"branches": 2, "range_cm-1": [960, 972], "kinetic_energy_percent": {"O": 92}}, {"branches": 4, "range_cm-1": [1003, 1109], "kinetic_energy_percent": {"O": 60, "S": 38}}, {"branches": 2, "range_cm-1": [1144, 1199], "kinetic_energy_percent": {"O": 56, "S": 43}}, {"branches": 2, "range_cm-1": [1634, 1654], "kinetic_energy_percent": {"H": 93}}, {"branches": 2, "range_cm-1": [3281, 3332], "kinetic_energy_percent": {"H": 94}}, {"branches": 2, "range_cm-1": [3344, 3392], "kinetic_energy_percent": {"H": 94}}], "zero_point_energy_meV_per_atom": 135.5, "vibrational_free_energy_meV_per_atom": {"50 K": 135, "100 K": 133, "200 K": 124, "298 K": 110, "600 K": 37, "1000 K": -107}, "vibrational_entropy_J_per_K_mol_atoms": {"50 K": 1.9, "100 K": 5.4, "200 K": 11.7, "298 K": 16.9, "600 K": 28.9, "1000 K": 39.6}, "isochoric_heat_capacity_J_per_K_mol_atoms": {"50 K": 3.4, "100 K": 6.9, "200 K": 11.5, "298 K": 14.6, "600 K": 19.5, "1000 K": 21.9}, "isochoric_specific_heat_at_298_K_J_per_g_K": 0.593, "mean_on_site_force_constant_N_per_m": {"Ag": 185, "H": 248, "S": 1113, "O": 386}, "rms_displacement_along_one_axis_at_298_K_Å": null, "rms_displacement_along_one_axis_at_0_K_Å": null, "rms_displacement_by_axis_at_298_K_Å": null}, "structure": {"cell": {"a": 5.111, "b": 5.348, "c": 7.775, "alpha": 106.43, "beta": 105.65, "gamma": 92.34}, "sites": [["Ag", "1a", 0, 0, 0], ["Ag", "1f", 0.5, 0, 0.5], ["H", "2i", 0.0087, 0.2541, 0.6784], ["H", "2i", 0.1975, 0.6186, 0.2185], ["S", "2i", 0.3811, 0.677, 0.7654], ["O", "2i", 0.1404, 0.7905, 0.2729], ["O", "2i", 0.2662, 0.4224, 0.6251], ["O", "2i", 0.2785, 0.7157, 0.9312], ["O", "2i", 0.3136, 0.3203, 0.1745], ["O", "2i", 0.3123, 0.9013, 0.6912]], "relaxed_in": "r²SCAN+rVV10", "starting_structure": "a calculated one from the Open Quantum Materials Database"}, "ground_state": {"method": "r²SCAN+rVV10", "program": "dft", "energy_above_hull_meV_per_atom": 0, "magnetic_order": "antiferromagnetic"}, "notes_on_the_results": {"notes": ["No mode is imaginary at the wavevectors that were calculated. Between them the interpolation dips to 9i cm⁻¹ in a few modes, which is probably its own error. Calculated directly at q = (1/8, 1/8, −1/8), where it gave 8i, the lowest mode is 25 cm⁻¹.", "The zone's boundary is listed only where a wave doubles the cell. The softest mode there has 43% of its kinetic energy on Ag, 41% on O and 15% on S.", "The displacements are unsettled and may be far off, and the sums at 50 to 200 K are less sure than the rest, since they rest on the longest waves, which the interpolation makes too soft.", "The forces are those of its calculated antiferromagnetic order at 0 K.", "The dispersion's lines are in the reciprocal axes of the conventional cell, and run from Γ up to the wave that doubles the primitive cell. A point with * is interpolated, which is least sure for the lowest branches, and can make a real mode imaginary. At ζ = 0 the longitudinal modes have their shift for that direction. Here the interpolation may well make the lowest modes too soft."]}, "run_times": {"this_property": ["r²SCAN+rVV10 single point, 260 runs (spin-polarised): from 52 s (36 atoms, 160 k-points) to 5.5 min (72 atoms, 96 k-points) on 16 vCPUs, summing to 9.7 h.", "r²SCAN+rVV10 single point, 27 runs (288 atoms, 20 k-points, spin-polarised): 2.9 to 6.0 min each on 32 vCPUs, summing to 2.0 h.", "PBEsol+U single point, 3 runs (36 atoms, spin-polarised): from 6 s (30 k-points) to 27 s (128 k-points) on 16 vCPUs (AMD EPYC), summing to 42 s.", "PBEsol+U search for the lowest filling of the orbitals (36 atoms, 8 k-points, spin-polarised, light settings): 19 s on 4 vCPUs (AMD EPYC).", "PBEsol+U relaxation, 2 runs (36 atoms, spin-polarised): 29 s (120 k-points, 2 steps) and 49 s (60 k-points, 10 steps) on 16 vCPUs (AMD EPYC).", "PBEsol+U single point with band energies, 3 runs (36 atoms, 120 k-points, spin-polarised): from 35 s (bands at 29 k-points) to 52 s (bands at 226 k-points) on 16 vCPUs (AMD EPYC), summing to 2.0 min.", "PBEsol+U DFPT permittivity and Born charges with their ground state (36 atoms, 120 k-points, further k-points of its own for the field's response, spin-polarised): 4.8 min on 16 vCPUs (AMD EPYC).", "phonopy, phonon spectrum and thermal properties from given force constants (18 atoms): 8 s on 4 vCPUs (AMD EPYC).", "phonopy, phonon density of states from given force constants (18 atoms): 5 s on 4 vCPUs (AMD EPYC).", "phonopy, phonon dispersion from given force constants (18 atoms): 2 s on 4 vCPUs (AMD EPYC).", "Together these used 222 vCPU-hours."]}}